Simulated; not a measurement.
{"formula": "Sc6MnBi2", "space_group": "P-62m", "property": "Bader charges", "method": {"name": "r²SCAN, with Bader's analysis of the density", "program": "our DFT code", "known_error": "In our tests on over 100 crystals, our DFT code's and VASP's mean charges of an element differed by 0.01 e in the median, and by about 0.3 e at most, in perchlorates, where our DFT code's match a calculation with all the electrons."}, "notes": ["Sites are numbered by element in the order of the structure's list, and are given only where an element's atoms differ by 0.05 e or more.", "A Bader charge is not an oxidation state: in a salt it's usually smaller, and in an alloy it also counts how the atoms share the space.", "Our own script averages the atoms' charges, and gives any maximum of the density on a bond between two like atoms of a non-metal or metalloid to those atoms.", "Electrons between the atoms, as in an electride, count as an atom's unless the density has a maximum there.", "The values leave out spin–orbit coupling.", "The remaining notes are on the crystal's structure and ground state.", "r²SCAN can give a metal moments that are too large, or that the real one lacks, and can choose the wrong order."], "structure": {"cell": {"a": 7.689, "c": 4.181}, "sites": [["Sc", "3f", 0.3941, 0, 0], ["Sc", "3g", 0.7669, 0, 0.5], ["Mn", "1a", 0, 0, 0], ["Bi", "2d", "1/3", "2/3", 0.5]], "relaxed_in": "r²SCAN", "starting_structure": "a calculated one, made by putting other elements into a structure from the Materials Project or the Crystallography Open Database and relaxing it with the learned potential PET-OMat"}, "values": {"mean_charges_e": {"Sc": 1.23, "Mn": -3.21, "Bi": -2.1}, "charges_of_unlike_sites_e": {"Sc1": 1.28, "Sc2": 1.19}, "mean_basin_volumes_Å3": {"Sc": 14.9, "Mn": 39.6, "Bi": 42.6}}, "ground_state": {"method": "r²SCAN", "program": "our DFT code", "energy_above_hull_meV_per_atom": 0, "magnetic_order": "ferrimagnetic"}, "run_times": {"this_property": ["Our DFT code, r²SCAN single point with Bader charges (9 atoms, 588 k-points, spin-polarised): 2.7 min on 4 vCPUs (AMD EPYC)."]}}